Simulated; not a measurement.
{"material": "amorphous AlNbO₄ on monolayer WS₂", "family": "amorphous insulators on monolayer channels", "design": {"channel": "WS2", "host": "Al", "guest": "Nb", "share": 0.5, "nitrogen": 0}, "what": "one periodic stack of amorphous AlNbO₄ and monolayer WS₂, with two interfaces", "formula": "Al20Nb20W12H8O84S24", "method": "A stack is periodic, with one perfect trigonal prismatic sheet of 12 formula units between the two faces of a film of the insulator. The film was melted and quenched alone by the learned potential PET-MAD, with every mass set to 25 u, and four hydrogens on each face, which extra anions balance (two H₂O in an oxide). Restraints kept it within 21 Å, the anions apart, and each hydrogen on an anion near its face. That potential, with D3's dispersion, laid the sheet on the film and set the stack's height. Then r²SCAN+rVV10 relaxed its atoms for up to about eight steps at Γ, and r²SCAN at one other k-point lined up the sheet and the film's middle by the potentials at their atoms. The insulator's edges are medians over 6 cells of the glass alone, which PET-MAD quenched and r²SCAN relaxed. They are from PBE0 with 1/ε∞ of exact exchange, in one snapshot of PET-MAD's zero-point and 300 K vibrations. The sheet is cut from the 2H crystal, as r²SCAN+rVV10 relaxes that. Its edges are the free sheet's in HSE06, each moved as spin–orbit coupling moves r²SCAN's. The code is our DFT code, but for the crystal, the spin–orbit shifts and the glass's ε∞, which are VASP's.", "check_against_measurements": {"summary": "This method failed its check, against 20 barriers for holes by photoemission on MoS₂ and WS₂ of one or more layers. A change of insulator was 1.31 eV off (root mean square), where 0.5 was allowed and predicting no change gives 1.28. The values were 1.0 eV off, and the worst, one each of TiO₂ and ZnO, 2.5 eV. Three changes of channel on silica were 0.95 eV off, against 0.57. Six conduction edges by internal photoemission were from 0.4 eV too low to 1.4 eV too high. These figures are from before hydrogen was tethered to the anions in the melt. The channel's gap, which the barrier for electrons subtracts, is unchecked, as are the density, the permittivity and the bonds.", "properties": {}}, "caveats": ["The barriers rest on the dipoles of the film's faces, which the potential and the assumed amount of hydrogen set, and the standard errors leave that out. The potential feels no long-range field, and nothing keeps a film unpolarised. So a stack's barriers are for the film's middle, between faces whose own can differ by 2 eV. An insulator that is grown on a sheet may meet it quite differently, and its screening of the sheet's gap isn't included.", "A stack has a gap if r²SCAN gives it over 0.3 eV at its one k-point. The others are averaged in, and the mean is unsound if they are the majority.", "By our own rule, a cell is partly crystallised if its cations' strongest Bragg peak is over half a perfect crystal's. Glassy ones have 0.15 to 0.4 of it, and some lie between.", "The hybrid's gaps of these glasses can miss those of real films by about 2 eV either way. Silica's is 9.9 eV against a measured 8.9 (Afanas'ev and Stesmans, 2000).", "The quick quench leaves defects in some films, such as molecules of water, or silicon with under four anions."], "against_photoemission": "This very pair wasn't compared. In the check's Al₂O₃ on monolayer WS₂, the barrier for holes is 0.32 eV above one group's measured value. This design may miss by another amount.", "this_stack": {"electron_barrier_ev": 0.763, "hole_barrier_ev": 3.015, "r2scan_gap_at_one_k_point_ev": 2.002}, "mean_of_all_stacks": {"electron_barrier_ev": 0.404, "hole_barrier_ev": 3.374, "percent_with_a_gap": 100.0}, "partly_crystallised": false, "strongest_bragg_peak_of_the_cations": 0.297, "closest_pair_across_without_hydrogen": {"atoms": "S–O", "angstrom": 2.84}, "hydrogens_on_no_anion": 0, "oxygens_with_two_or_more_hydrogens": 0, "quench_ps": 14.4, "structure_from_learned_potential": {"lattice_angstrom": [[10.97, 0.0, 0.0], [-5.485, 9.5, 0.0], [0.0, 0.0, 27.151]], "sites_fractional": [["W", 0.1707, 0.6628, 0.0538], ["S", 0.8364, 0.3291, 0.9961], ["S", 0.8383, 0.3298, 0.1112], ["W", 0.3366, 0.996, 0.0547], ["S", 0.0039, 0.6626, 0.9963], ["S", 0.0041, 0.6629, 0.1112], ["W", 0.171, 0.1626, 0.0543], ["S", 0.8377, 0.8292, 0.9954], ["S", 0.836, 0.8282, 0.11], ["W", 0.3377, 0.497, 0.0535], ["S", 0.0054, 0.1624, 0.996], ["S", 0.0027, 0.1631, 0.1105], ["W", 0.5046, 0.8298, 0.0536], ["S", 0.171, 0.4971, 0.996], ["S", 0.1708, 0.4959, 0.1107], ["W", 0.5042, 0.3305, 0.0548], ["S", 0.1715, 0.9966, 0.9968], ["S", 0.169, 0.9954, 0.1118], ["W", 0.67, 0.6624, 0.053], ["S", 0.338, 0.3293, 0.9975], ["S", 0.3371, 0.3311, 0.1116], ["W", 0.8366, 0.9951, 0.053], ["S", 0.5035, 0.663, 0.9955], ["S", 0.5043, 0.6632, 0.1109], ["W", 0.671, 0.1628, 0.0539], ["S", 0.3373, 0.8308, 0.9965], ["S", 0.3372, 0.8287, 0.1115], ["W", 0.8372, 0.4959, 0.0539], ["S", 0.5019, 0.1633, 0.9981], ["S", 0.5048, 0.1634, 0.112], ["W", 0.0036, 0.8293, 0.0536], ["S", 0.6698, 0.4942, 0.9963], ["S", 0.6719, 0.498, 0.1115], ["W", 0.0041, 0.3301, 0.0532], ["S", 0.6707, 0.997, 0.996], ["S", 0.6718, 0.9965, 0.1112], ["O", 0.7446, 0.9923, 0.4731], ["O", 0.4855, 0.1752, 0.7158], ["O", 0.4412, 0.6975, 0.5587], ["O", 0.7501, 0.0628, 0.3719], ["Nb", 0.0215, 0.2899, 0.5319], ["Al", 0.4431, 0.3019, 0.3537], ["O", 0.279, 0.4569, 0.8174], ["O", 0.7214, 0.5956, 0.4646], ["Al", 0.8032, 0.5822, 0.6335], ["O", 0.4719, 0.6486, 0.4578], ["Al", 0.5024, 0.6101, 0.5199], ["O", 0.8946, 0.2658, 0.4846], ["Al", 0.0069, 0.5829, 0.5695], ["Nb", 0.4797, 0.5528, 0.7965], ["Nb", 0.2588, 0.1276, 0.2608], ["O", 0.44, 0.1452, 0.3714], ["Nb", 0.0333, 0.1637, 0.8773], ["O", 0.5264, 0.1706, 0.6158], ["Nb", 0.5888, 0.3446, 0.5707], ["O", 0.1162, 0.9478, 0.2734], ["O", 0.9229, 0.2538, 0.2846], ["O", 0.9809, 0.2734, 0.7316], ["Nb", 0.7771, 0.9355, 0.5392], ["O", 0.6933, 0.6502, 0.7798], ["O", 0.2962, 0.2425, 0.3143], ["Nb", 0.7907, 0.0751, 0.3015], ["O", 0.4929, 0.7302, 0.7691], ["O", 0.6379, 0.016, 0.545], ["O", 0.6811, 0.7337, 0.528], ["O", 0.2641, 0.5813, 0.6404], ["Al", 0.7064, 0.148, 0.496], ["O", 0.6549, 0.9859, 0.8205], ["O", 0.9986, 0.91, 0.777], ["Nb", 0.6305, 0.6156, 0.4123], ["O", 0.5479, 0.1881, 0.8209], ["O", 0.434, 0.1485, 0.2429], ["O", 0.9735, 0.6633, 0.5153], ["Nb", 0.3245, 0.0225, 0.6], ["O", 0.3274, 0.5032, 0.7264], ["O", 0.266, 0.76, 0.7219], ["O", 0.1535, 0.7932, 0.8142], ["Al", 0.2644, 0.5813, 0.5767], ["O", 0.6981, 0.8, 0.3947], ["O", 0.9462, 0.526, 0.3091], ["Nb", 0.1599, 0.3588, 0.7598], ["O", 0.8354, 0.3145, 0.8149], ["O", 0.6241, 0.1506, 0.4408], ["O", 0.206, 0.0173, 0.6528], ["O", 0.8762, 0.9679, 0.3044], ["O", 0.6865, 0.9795, 0.2428], ["O", 0.0625, 0.2063, 0.8132], ["O", 0.7787, 0.3566, 0.7169], ["O", 0.149, 0.19, 0.5063], ["O", 0.3807, 0.2001, 0.5594], ["Al", 0.6278, 0.9083, 0.7628], ["Al", 0.9084, 0.3725, 0.7565], ["Nb", 0.7396, 0.9777, 0.6675], ["O", 0.0488, 0.0003, 0.8785], ["O", 0.149, 0.9213, 0.4585], ["O", 0.6227, 0.1214, 0.3098], ["Nb", 0.6432, 0.2132, 0.679], ["Nb", 0.1386, 0.9525, 0.8231], ["Al", 0.8103, 0.9764, 0.4148], ["O", 0.1807, 0.1852, 0.2114], ["Al", 0.4572, 0.2221, 0.7739], ["O", 0.9837, 0.035, 0.4229], ["O", 0.3039, 0.0034, 0.8839], ["O", 0.936, 0.9574, 0.2062], ["Al", 0.9315, 0.4074, 0.2603], ["Al", 0.3921, 0.7557, 0.4454], ["O", 0.2063, 0.6849, 0.4432], ["O", 0.1842, 0.6683, 0.5511], ["O", 0.8322, 0.6975, 0.266], ["O", 0.8603, 0.151, 0.8908], ["O", 0.7231, 0.8891, 0.6059], ["O", 0.2095, 0.9258, 0.5497], ["O", 0.5408, 0.8038, 0.6727], ["O", 0.7561, 0.372, 0.2487], ["O", 0.9885, 0.4106, 0.5703], ["O", 0.7551, 0.1435, 0.643], ["O", 0.2837, 0.1074, 0.7955], ["Nb", 0.8396, 0.7497, 0.7392], ["O", 0.5287, 0.5637, 0.8624], ["Al", 0.8212, 0.6886, 0.5184], ["O", 0.7429, 0.5574, 0.5688], ["O", 0.4764, 0.4427, 0.3909], ["O", 0.6792, 0.3983, 0.6385], ["O", 0.4733, 0.4423, 0.5395], ["Al", 0.4675, 0.1628, 0.8801], ["Nb", 0.172, 0.7867, 0.4908], ["O", 0.2094, 0.2606, 0.6098], ["Nb", 0.7875, 0.5404, 0.3036], ["Al", 0.5963, 0.24, 0.2731], ["O", 0.2313, 0.4339, 0.5396], ["O", 0.9747, 0.6308, 0.625], ["Nb", 0.3645, 0.6791, 0.6957], ["Al", 0.0659, 0.0215, 0.4746], ["O", 0.458, 0.8761, 0.3951], ["Nb", 0.5544, 0.066, 0.3823], ["O", 0.4757, 0.3907, 0.7757], ["O", 0.4506, 0.3071, 0.8945], ["O", 0.9541, 0.6666, 0.7431], ["O", 0.757, 0.596, 0.3642], ["Al", 0.9337, 0.882, 0.2634], ["Nb", 0.1364, 0.1419, 0.6624], ["Al", 0.4679, 0.8715, 0.554], ["O", 0.9251, 0.1174, 0.5629], ["O", 0.7687, 0.9013, 0.7321], ["O", 0.3931, 0.8997, 0.6066], ["Nb", 0.7127, 0.1564, 0.85], ["O", 0.1927, 0.3279, 0.8999], ["O", 0.0452, 0.4751, 0.2122], ["O", 0.9266, 0.8922, 0.5158], ["O", 0.6709, 0.2809, 0.5289], ["O", 0.608, 0.1488, 0.9056], ["O", 0.2009, 0.2319, 0.7225], ["O", 0.7789, 0.6909, 0.6747], ["O", 0.9456, 0.042, 0.6619], ["Al", 0.291, 0.2998, 0.5469], ["O", 0.3921, 0.865, 0.4959], ["Al", 0.1171, 0.6853, 0.7611], ["O", 0.6354, 0.0371, 0.7195], ["O", 0.5883, 0.37, 0.3109], ["O", 0.0833, 0.5104, 0.767], ["H", 0.0815, 0.1112, 0.2024], ["H", 0.8505, 0.9557, 0.197], ["H", 0.6011, 0.9751, 0.2318], ["H", 0.1137, 0.4465, 0.2066], ["H", 0.3007, 0.9249, 0.9008], ["H", 0.3662, 0.294, 0.9102], ["H", 0.5127, 0.4736, 0.8778], ["H", 0.2403, 0.3957, 0.8713]]}, "structure_after_r2scan": {"lattice_angstrom": [[10.97, 0.0, 0.0], [-5.485, 9.5, 0.0], [0.0, 0.0, 27.151]], "sites_fractional": [["W", 0.1563, 0.6438, 0.0544], ["S", 0.8228, 0.3108, 0.9962], ["S", 0.8241, 0.3102, 0.1119], ["W", 0.3223, 0.9766, 0.0554], ["S", 0.9897, 0.6437, 0.9965], ["S", 0.9898, 0.6436, 0.1124], ["W", 0.1572, 0.1435, 0.0549], ["S", 0.8235, 0.8095, 0.9956], ["S", 0.8209, 0.8089, 0.111], ["W", 0.3234, 0.4775, 0.0538], ["S", 0.9925, 0.1438, 0.9958], ["S", 0.9887, 0.144, 0.1111], ["W", 0.4902, 0.8106, 0.0538], ["S", 0.157, 0.4788, 0.996], ["S", 0.157, 0.4765, 0.1113], ["W", 0.4903, 0.3108, 0.0552], ["S", 0.1569, 0.9768, 0.9971], ["S", 0.1551, 0.9762, 0.1129], ["W", 0.6561, 0.6431, 0.0534], ["S", 0.3241, 0.3097, 0.9976], ["S", 0.3236, 0.3119, 0.1124], ["W", 0.8228, 0.9763, 0.0532], ["S", 0.4895, 0.6437, 0.9957], ["S", 0.4903, 0.644, 0.1115], ["W", 0.6568, 0.1439, 0.0541], ["S", 0.3226, 0.8116, 0.9967], ["S", 0.3238, 0.8094, 0.1123], ["W", 0.8234, 0.477, 0.0544], ["S", 0.4871, 0.143, 0.9981], ["S", 0.4909, 0.1439, 0.1129], ["W", 0.9893, 0.81, 0.0544], ["S", 0.6562, 0.4753, 0.9964], ["S", 0.6576, 0.4786, 0.1123], ["W", 0.9902, 0.3111, 0.0535], ["S", 0.6561, 0.9777, 0.9957], ["S", 0.6571, 0.9767, 0.1115], ["O", 0.7555, 0.9983, 0.4747], ["O", 0.4894, 0.1872, 0.7157], ["O", 0.4383, 0.6893, 0.5605], ["O", 0.7519, 0.0641, 0.3739], ["Nb", 0.0395, 0.2845, 0.5304], ["Al", 0.4405, 0.2998, 0.3553], ["O", 0.2844, 0.4673, 0.8167], ["O", 0.728, 0.5919, 0.4641], ["Al", 0.809, 0.5846, 0.6336], ["O", 0.4736, 0.6456, 0.4587], ["Al", 0.4969, 0.6024, 0.5207], ["O", 0.9061, 0.2698, 0.4883], ["Al", 0.019, 0.5834, 0.5703], ["Nb", 0.4862, 0.5722, 0.7935], ["Nb", 0.2504, 0.1184, 0.264], ["O", 0.4458, 0.1498, 0.3763], ["Nb", 0.0355, 0.1728, 0.8757], ["O", 0.5287, 0.1732, 0.617], ["Nb", 0.5975, 0.3446, 0.571], ["O", 0.1042, 0.9398, 0.2754], ["O", 0.9234, 0.2529, 0.287], ["O", 0.9858, 0.2903, 0.7321], ["Nb", 0.7786, 0.928, 0.5402], ["O", 0.7017, 0.6732, 0.778], ["O", 0.2887, 0.2314, 0.3182], ["Nb", 0.787, 0.075, 0.3026], ["O", 0.4989, 0.7494, 0.7668], ["O", 0.6382, 0.0036, 0.5466], ["O", 0.6798, 0.7289, 0.5273], ["O", 0.2701, 0.5835, 0.6398], ["Al", 0.7158, 0.1433, 0.4986], ["O", 0.661, 0.0091, 0.8192], ["O", 0.0118, 0.9291, 0.7708], ["Nb", 0.6342, 0.6131, 0.4127], ["O", 0.5566, 0.2118, 0.8199], ["O", 0.4246, 0.1357, 0.247], ["O", 0.9788, 0.6592, 0.5165], ["Nb", 0.3271, 0.0242, 0.6001], ["O", 0.3371, 0.5219, 0.7269], ["O", 0.2681, 0.7713, 0.7176], ["O", 0.1684, 0.8174, 0.8104], ["Al", 0.2534, 0.5647, 0.5755], ["O", 0.698, 0.7986, 0.3975], ["O", 0.9408, 0.5264, 0.309], ["Nb", 0.1654, 0.3734, 0.7593], ["O", 0.8444, 0.3377, 0.8156], ["O", 0.6305, 0.1489, 0.4446], ["O", 0.2092, 0.0229, 0.653], ["O", 0.8631, 0.9589, 0.3058], ["O", 0.6862, 0.9961, 0.2421], ["O", 0.0651, 0.2188, 0.8116], ["O", 0.7836, 0.3661, 0.7167], ["O", 0.1556, 0.1855, 0.5045], ["O", 0.3915, 0.1959, 0.5557], ["Al", 0.6347, 0.9269, 0.7627], ["Al", 0.9161, 0.3925, 0.757], ["Nb", 0.7446, 0.9869, 0.6662], ["O", 0.0492, 0.0079, 0.874], ["O", 0.1517, 0.9164, 0.4581], ["O", 0.622, 0.122, 0.3136], ["Nb", 0.6471, 0.2199, 0.6803], ["Nb", 0.1489, 0.9738, 0.8195], ["Al", 0.8123, 0.9757, 0.4152], ["O", 0.1761, 0.1808, 0.2149], ["Al", 0.4662, 0.2441, 0.773], ["O", 0.9852, 0.0302, 0.4226], ["O", 0.3114, 0.0282, 0.8806], ["O", 0.928, 0.9575, 0.2078], ["Al", 0.9285, 0.4045, 0.262], ["Al", 0.3966, 0.7535, 0.4458], ["O", 0.2103, 0.6801, 0.4444], ["O", 0.197, 0.679, 0.5523], ["O", 0.8203, 0.6911, 0.2645], ["O", 0.8658, 0.1656, 0.89], ["O", 0.7394, 0.8882, 0.6073], ["O", 0.2115, 0.9263, 0.5501], ["O", 0.5455, 0.8187, 0.6687], ["O", 0.7511, 0.3646, 0.2504], ["O", 0.0409, 0.4275, 0.5722], ["O", 0.7594, 0.1515, 0.6413], ["O", 0.2914, 0.1338, 0.7937], ["Nb", 0.8504, 0.7642, 0.7377], ["O", 0.5344, 0.5856, 0.8595], ["Al", 0.8243, 0.6844, 0.518], ["O", 0.7499, 0.559, 0.5692], ["O", 0.4761, 0.4421, 0.3925], ["O", 0.6785, 0.4027, 0.6392], ["O", 0.4864, 0.4396, 0.5387], ["Al", 0.4761, 0.1882, 0.8789], ["Nb", 0.1776, 0.7845, 0.4912], ["O", 0.2174, 0.2618, 0.6051], ["Nb", 0.7799, 0.5352, 0.3021], ["Al", 0.5898, 0.2336, 0.2747], ["O", 0.2539, 0.4358, 0.5335], ["O", 0.9767, 0.6183, 0.6262], ["Nb", 0.3699, 0.692, 0.6931], ["Al", 0.0668, 0.0136, 0.4736], ["O", 0.4602, 0.8765, 0.3963], ["Nb", 0.5581, 0.0678, 0.3857], ["O", 0.4878, 0.4135, 0.7721], ["O", 0.4565, 0.3312, 0.8929], ["O", 0.9569, 0.6734, 0.7447], ["O", 0.7529, 0.5942, 0.363], ["Al", 0.9229, 0.8763, 0.2638], ["Nb", 0.1446, 0.152, 0.6607], ["Al", 0.4633, 0.861, 0.5554], ["O", 0.933, 0.1152, 0.5616], ["O", 0.7727, 0.917, 0.7306], ["O", 0.395, 0.9019, 0.6073], ["Nb", 0.7215, 0.1787, 0.8505], ["O", 0.1964, 0.3348, 0.898], ["O", 0.0454, 0.4797, 0.2153], ["O", 0.9285, 0.8858, 0.5153], ["O", 0.6865, 0.2797, 0.5328], ["O", 0.6164, 0.175, 0.9049], ["O", 0.2097, 0.2524, 0.7188], ["O", 0.7932, 0.703, 0.673], ["O", 0.9546, 0.0581, 0.662], ["Al", 0.3046, 0.2969, 0.5436], ["O", 0.3967, 0.8638, 0.4961], ["Al", 0.1261, 0.7012, 0.7597], ["O", 0.6378, 0.049, 0.7181], ["O", 0.581, 0.3661, 0.3108], ["O", 0.0939, 0.5272, 0.7674], ["H", 0.0765, 0.1062, 0.2058], ["H", 0.8462, 0.9639, 0.199], ["H", 0.5895, 0.9642, 0.2337], ["H", 0.1099, 0.4486, 0.2065], ["H", 0.3028, 0.9504, 0.8997], ["H", 0.3682, 0.3161, 0.9061], ["H", 0.518, 0.497, 0.8763], ["H", 0.2434, 0.4039, 0.8691]]}, "definitions": "The barrier for holes is the channel's valence edge less the insulator's, and that for electrons is the insulator's conduction edge less the channel's. By our own rule, the glass's valence edge passes over one filled level for every 20 anions, which in oxides usually puts it 0.2 to 0.7 eV under the highest, and with nitrogen can put it further. Its conduction edge passes over up to as many empty levels that are spread over fewer than ten atoms.", "run_times": ["r²SCAN and HSE06 on the channel in our DFT code, 2 runs (3 to 12 atoms): 22 to 28 s each on 16 vCPUs (AMD EPYC, Intel Xeon).", "melt, quench and vibrations of the glass with PET-MAD, 6 runs (108 atoms): 1,263 to 2,820 s each on 4 vCPUs (AMD EPYC, Intel Xeon).", "r²SCAN relaxation of the glass in our DFT code, 6 runs (108 atoms): 169 to 514 s each on 16 vCPUs (AMD EPYC, Intel Xeon).", "levels of the glass in our DFT code, once with HSE06 and twice with dielectric-dependent PBE0, 6 runs (108 atoms): 266 to 486 s each on 16 vCPUs (AMD EPYC, Intel Xeon).", "melt and quench of the film with PET-MAD, 16 runs (132 atoms): 2,175 to 5,385 s each on 4 vCPUs (AMD EPYC).", "relaxation of the sheet on the film with PET-MAD and D3, 16 runs (168 atoms): 297 to 723 s each on 4 vCPUs (AMD EPYC, Intel Xeon).", "r²SCAN+rVV10 relaxation of the stack in our DFT code, 16 runs (168 atoms): 68 to 136 s each on 16 vCPUs (AMD EPYC, Intel Xeon)."]}